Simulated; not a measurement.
{"formula": "La3Pt2Cu2Ge4", "space_group": "Immm", "property": "relaxed structure and formation energy", "method": {"name": "r²SCAN", "program": "dft", "known_error": "On alloys and other crystals with few anions or none in our tests, it missed measured formation enthalpies by 0.05 eV per atom and volumes by 1.5% on average. Its competing phases and elements may have used any of our builds. Put on one zero, their energies agreed within 0.13 meV per atom in nine of ten, but about one magnetic run in fifty ended in another state."}, "notes": ["A learned potential took the relaxation's first steps, and DFT finished it. No distortion of lower symmetry was looked for, except any that an order of spins or orbitals brings, so the crystal may be unstable against one.", "The values with spin–orbit coupling rest on a further run, with no atom moved. All the others leave it out.", "The hull is built from a list of measured and predicted phases of these elements, in the same method. Most of those were relaxed by a learned potential and then loosely by DFT, which in a few left the potential's cell as it was.", "In our tests the cohesive energies of 22 transition metals missed by 0.4 eV per atom on average, and a compound carries its elements' errors in proportion.", "The states at the Fermi level are averaged over about 0.1 eV.", "A label such as La1 counts that element's sites, in the structure's order.", "The formation energy is relative to double hcp La, fcc Pt, fcc Cu and diamond Ge.", "Our list of phases has no other structure of this formula, so none was compared."], "values": {"formation_energy_eV_per_atom": -0.836, "energy_above_hull_meV_per_atom": 95, "cohesive_energy_eV_per_atom": 5.06, "band_gap_eV": 0.0, "states_at_fermi_level_per_eV_per_atom": 0.66, "unenhanced_sommerfeld_coefficient_mJ_per_K2_per_mol_of_atoms": 1.55, "density_g_per_cm3": 8.88, "volume_Å3_per_atom": 20.83, "magnetic_order": "none", "formation_energy_with_spin_orbit_eV_per_atom": -0.829, "band_gap_with_spin_orbit_eV": 0.0, "states_at_fermi_level_with_spin_orbit_per_eV_per_atom": 0.65, "dimensions_of_bonding": 3, "is_polar": false, "nearest_neighbours_Å": {"Cu–Ge": 2.4, "Pt–Ge": 2.55, "La–Cu": 3.21, "La–Ge": 3.24}, "neighbours": {"La1": "4 Cu at 3.21 Å and 8 Ge at 3.30 Å", "La2": "6 Ge at 3.24 Å, 4 Pt (2 at 3.24 and 2 at 3.34 Å) and 4 Cu at 3.32 Å [1 more Ge at 3.87 Å]", "Pt": "4 Ge (2 at 2.55 and 2 at 2.57 Å), 4 Pt at 3.05 Å and 4 La (2 at 3.24 and 2 at 3.34 Å)", "Cu": "3 Ge (2 at 2.40 and 1 at 2.43 Å) and 6 La (2 at 3.21 and 4 at 3.32 Å)", "Ge1": "2 Cu at 2.40 Å, 1 Ge at 2.54 Å and 6 La (2 at 3.24 and 4 at 3.30 Å)", "Ge2": "1 Cu at 2.43 Å, 4 Pt (2 at 2.55 and 2 at 2.57 Å) and 4 La at 3.24 Å [1 more La at 3.87 Å]"}, "lowest_mixture_of_other_formulas": [{"formula": "LaPtGe", "space_group": "I4_1md", "share_of_atoms": 0.545, "formation_energy_eV_per_atom": -1.206, "structure_is_from": "the Materials Project"}, {"formula": "LaCu2Ge2", "space_group": "I4/mmm", "share_of_atoms": 0.455, "formation_energy_eV_per_atom": -0.601, "structure_is_from": "the Materials Project"}], "energy_above_that_mixture_meV_per_atom": 95}, "structure": {"cell": {"a": 4.273, "b": 4.349, "c": 24.657}, "sites": [["La", "2a", 0, 0, 0], ["La", "4j", 0.5, 0, 0.149], ["Pt", "4i", 0, 0, 0.248], ["Cu", "4j", 0.5, 0, 0.4043], ["Ge", "4i", 0, 0, 0.4484], ["Ge", "4j", 0.5, 0, 0.306]], "relaxed_in": "r²SCAN", "before_relaxation": {"source": "a calculated one from the Open Quantum Materials Database", "space_group": "Immm", "cell": {"a": 4.303, "b": 4.334, "c": 24.86}, "sites": [["La", "2a", 0, 0, 0], ["La", "4j", 0.5, 0, 0.1487], ["Pt", "4i", 0, 0, 0.2486], ["Cu", "4j", 0.5, 0, 0.4047], ["Ge", "4i", 0, 0, 0.4487], ["Ge", "4j", 0.5, 0, 0.3066]]}}, "notes_on_the_results": {"notes": ["No lower state came from starting with parallel or opposed spins."]}, "run_times": {"relaxation_and_ground_state": ["The learned potential PET-MAD, first guess at the structure, which DFT may not use (11 atoms): 16 s on 4 vCPUs (AMD EPYC).", "r²SCAN single point, 8 runs (11 atoms): from 10 s (49 k-points, spin-polarised) to 35 s (128 k-points, spin-polarised, light settings) on 4 vCPUs (AMD EPYC), summing to 3.1 min.", "r²SCAN single point, 4 runs (22 atoms, spin-polarised, light settings): from 10 s (64 k-points) to 24 s (100 k-points) on 16 vCPUs (AMD EPYC), summing to 78 s.", "r²SCAN relaxation (11 atoms, 200 k-points, 6 steps): 17 s on 16 vCPUs (AMD EPYC).", "r²SCAN single point with band energies (11 atoms, 200 k-points, bands at 171 k-points): 12 s on 16 vCPUs (AMD EPYC).", "r²SCAN single point with density of states (11 atoms, 147 k-points, 1,176-point k-mesh for the density of states): 28 s on 16 vCPUs (Intel Xeon).", "r²SCAN+SOC single point with density of states (11 atoms, 147 k-points, 1,176-point k-mesh for the density of states): 56 s on 16 vCPUs (AMD EPYC).", "Together these used 64 vCPU-minutes."]}}